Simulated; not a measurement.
{"formula": "TaNi2Te2", "space_group": "Pnma", "property": "relaxed structure and formation energy", "method": {"name": "r²SCAN+rVV10", "program": "dft", "known_error": "On layered crystals in our tests, it missed measured formation enthalpies by 0.08 eV per atom and volumes by 1.9% on average. Its competing phases and elements may have used any of our builds. Put on one zero, their energies agreed within 0.13 meV per atom in nine of ten, but about one magnetic run in fifty ended in another state."}, "notes": ["A learned potential took the relaxation's first steps, and DFT finished it. No distortion of lower symmetry was looked for, except any that an order of spins or orbitals brings, so the crystal may be unstable against one.", "The values with spin–orbit coupling rest on a further run, with no atom moved. All the others leave it out.", "The hull is built from a list of measured and predicted phases of these elements, in the same method. Most of those were relaxed by a learned potential and then loosely by DFT, which in a few left the potential's cell as it was.", "In our tests the cohesive energies of 22 transition metals missed by 0.4 eV per atom on average, and a compound carries its elements' errors in proportion.", "The states at the Fermi level are averaged over about 0.1 eV.", "A label such as Ni1 counts that element's sites, in the structure's order.", "The formation energy is relative to ferromagnetic fcc Ni, bcc Ta and trigonal Te.", "Our list of phases has no other structure of this formula, so none was compared."], "structure": {"cell": {"a": 6.403, "b": 3.565, "c": 17.32}, "sites": [["Ni", "4c", 0.0997, 0.25, 0.1851], ["Ni", "4c", 0.2098, 0.25, 0.3166], ["Ta", "4c", 0.0963, 0.25, 0.7239], ["Te", "4c", 0.0928, 0.25, 0.8917], ["Te", "4c", 0.4034, 0.25, 0.0938]], "relaxed_in": "r²SCAN+rVV10", "before_relaxation": {"source": "a measured one from the Crystallography Open Database", "space_group": "Pnma", "cell": {"a": 6.488, "b": 3.566, "c": 17.014}, "sites": [["Ni", "4c", 0.1006, 0.25, 0.1836], ["Ni", "4c", 0.2117, 0.25, 0.3185], ["Ta", "4c", 0.0952, 0.25, 0.7232], ["Te", "4c", 0.0913, 0.25, 0.8953], ["Te", "4c", 0.4041, 0.25, 0.0914]]}}, "values": {"formation_energy_eV_per_atom": -0.388, "energy_above_hull_meV_per_atom": 3, "cohesive_energy_eV_per_atom": 5.02, "band_gap_eV": 0.0, "states_at_fermi_level_per_eV_per_atom": 0.46, "unenhanced_sommerfeld_coefficient_mJ_per_K2_per_mol_of_atoms": 1.1, "density_g_per_cm3": 9.3, "volume_Å3_per_atom": 19.77, "magnetic_order": "none", "formation_energy_with_spin_orbit_eV_per_atom": -0.383, "band_gap_with_spin_orbit_eV": 0.0, "states_at_fermi_level_with_spin_orbit_per_eV_per_atom": 0.46, "dimensions_of_bonding": 2, "is_polar": false, "nearest_neighbours_Å": {"Ni–Ni": 2.38, "Ni–Te": 2.5, "Ni–Ta": 2.69}, "neighbours": {"Ni1": "2 Ni at 2.38 and 2.50 Å, 3 Te (1 at 2.51 and 2 at 2.54 Å) and 4 Ta (2 at 2.69 and 2 at 2.72 Å)", "Ni2": "2 Ni at 2.38 and 2.50 Å, 3 Te (1 at 2.50 and 2 at 2.54 Å) and 4 Ta (2 at 2.70 and 2 at 2.74 Å)", "Ta": "8 Ni at 2.69 to 2.74 Å, 3 Te (2 at 2.87 and 1 at 2.91 Å) and 2 Ta at 3.33 Å [2 more Te at 3.76 to 3.79 Å]", "Te1": "4 Ni at 2.54 Å and 1 Ta at 2.91 Å", "Te2": "2 Ni at 2.50 and 2.51 Å (102° apart) and 2 Ta at 2.87 Å"}, "lowest_mixture_of_other_formulas": [{"formula": "Ta2Ni3Te5", "space_group": "Pnma", "share_of_atoms": 0.741, "formation_energy_eV_per_atom": -0.415, "structure_is_from": "the Materials Project"}, {"formula": "TaNi3", "space_group": "I4/mmm", "share_of_atoms": 0.207, "formation_energy_eV_per_atom": -0.346, "structure_is_from": "the Materials Project"}, {"formula": "Ni3Te4", "space_group": "Fd-3m", "share_of_atoms": 0.052, "formation_energy_eV_per_atom": -0.23, "structure_is_by_analogy": true}], "energy_above_that_mixture_meV_per_atom": 3}, "measured": ["Measured at an unlisted temperature: a = 6.488 Å, b = 3.566 Å and c = 17.014 Å (Angewandte Chemie (German Edition) 104, 230, 1992; COD 1541056). The relaxed volume is 0.4% larger. In the measured cell, the relaxed fractional coordinates put every atom within 0.07 Å of its measured place.", "Measured: volume 19.68 Å³/atom (diffraction)."], "notes_on_the_results": {"notes": ["Through its 3 Te, each Ni shares an edge with 1 Ni, and corners with 5 Ni (Ni–Te–Ni 89 to 118°) and 4 Ta. Through its 3 Te, Ta shares corners with 8 Ni and 2 Ta (Ta–Te–Ta 77°).", "The strongest bonds, judged by their lengths, form layers, and the shortest contact between those is Te–Te at 3.91 Å.", "No lower state came from starting with parallel or opposed spins."]}, "run_times": {"relaxation_and_ground_state": ["r²SCAN+rVV10 single point, 10 runs (20 atoms): from 18 s (96 k-points, light settings) to 2.2 min (100 k-points, spin-polarised, light settings) on 4 vCPUs, summing to 9.8 min.", "r²SCAN+rVV10 single point, 2 runs (spin-polarised, light settings): 3 s (20 atoms, 100 k-points) and 4 s (40 atoms, 48 k-points) on one H100 GPU.", "r²SCAN+rVV10 relaxation, 2 runs (20 atoms): 5 s (224 k-points, 4 steps) and 5 s (108 k-points, 8 steps) on one H100 GPU.", "r²SCAN+rVV10 single point with band energies (20 atoms, 120 k-points, bands at 138 k-points): 30 s on 16 vCPUs (AMD EPYC).", "r²SCAN+rVV10 single point with density of states (20 atoms, 64 k-points, 512-point k-mesh for the density of states): 71 s on 4 vCPUs (AMD EPYC).", "r²SCAN+rVV10+SOC single point with density of states (20 atoms, 64 k-points, 512-point k-mesh for the density of states): 90 s on 16 vCPUs (AMD EPYC).", "Together these used 76 vCPU-minutes and 17 s of an H100."]}}